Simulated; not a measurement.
{"formula": "Sr2LaSbO6", "space_group": "P2_1/c", "property": "surface energy and band edges", "of": {"face": "(0 1 0)", "termination": "O, with O at 0.26 Å and SrO at 1.14 Å beneath it as cut"}, "method": {"name": "r²SCAN on a slab, with HSE06 for the band edges that are marked so", "program": "dft", "known_error": "In our tests on ten faces, ionisation energies were on average 0.4 eV off in HSE06 and 0.8 in r²SCAN, and up to 1.1 and 1.7 too low (MgO), and seven faces' affinities 0.3 and 0.4 eV off on average, and up to 0.9 and 1.2; the surface energy is untested."}, "notes": ["The band edges are the crystal's own, and leave out the face's states in the gap.", "The cut breaks 12.0 Sr–O (2.62 to 2.83 Å), 4.0 La–O (2.37 Å) and 4.0 Sb–O (2.01 Å) bonds per nm², for the two new faces together.", "The slab is bare and stoichiometric. A learned potential (PET-OMat) chose its cut and starting positions, from which r²SCAN relaxed it, with its middle held. A reconstruction may have been missed.", "The values leave out spin–orbit coupling.", "The remaining notes are on the crystal's structure and ground state.", "The gap in r²SCAN is typically 20 to 30% too narrow, by our tests."], "caution": "The crystal's structure or ground state is in some doubt; see the notes after the results.", "values": {"surface_energy_J_per_m2": 1.09, "ionisation_energy_eV": 5.96, "electron_affinity_eV": 1.46, "ionisation_energy_hse06_eV": 6.69, "electron_affinity_hse06_eV": 1.17, "gap_at_face_eV": 3.15, "filled_surface_states_above_valence_top_eV": 0.36, "empty_surface_states_below_conduction_bottom_eV": 0.98, "tensile_surface_stress_averaged_over_directions_N_per_m": 0.6, "outer_atoms_move_out_from_slab_middle_A": {"O": -0.43}}, "structure": {"cell": {"a": 5.907, "b": 6.055, "c": 10.266, "beta": 124.69}, "sites": [["Sr", "4e", 0.2618, 0.0444, 0.7492], ["La", "2a", 0, 0, 0], ["Sb", "2d", 0.5, 0, 0.5], ["O", "4e", 0.1792, 0.0369, 0.2742], ["O", "4e", 0.2745, 0.6859, 0.0463], ["O", "4e", 0.3758, 0.229, 0.0557]], "relaxed_in": "r²SCAN", "starting_structure": "a calculated one from the Materials Project", "slab": {"atoms": 60, "thickness_A": 18.2, "surface_cell": {"a": 5.91, "b": 8.44, "gamma": 90.4}}}, "ground_state": {"method": "r²SCAN", "program": "dft", "energy_above_hull_meV_per_atom": 0, "magnetic_order": "none"}, "notes_on_the_results": {"notes": ["The remaining notes are on the crystal's structure and ground state.", "Learned potentials relaxed some other structures of this formula and put them higher, and DFT didn't calculate them, so one may still be lower."]}, "run_times": {"this_property": ["The learned potential PET-OMat, first guess at the structure, which DFT may not use (20 atoms): 11 s on 4 vCPUs (AMD EPYC).", "The learned potential PET-OMat, screening and relaxations of candidate slabs, 4 runs (at most 128 atoms): from 2.2 min (1 face) to 23 min (14 faces) on 16 vCPUs, summing to 31 min.", "r²SCAN relaxation in a fixed cell, 6 runs (cell with vacuum): from 31 s (40 atoms, 6 k-points, 7 steps) to 60 s (60 atoms, 6 k-points, 8 steps) on 16 vCPUs (AMD EPYC), summing to 4.5 min.", "r²SCAN single point, 8 runs (cell with vacuum): from 14 s (40 atoms, 6 k-points) to 56 s (60 atoms, 16 k-points) on 16 vCPUs (AMD EPYC), summing to 5.1 min.", "r²SCAN single point, 5 runs: from 20 s (20 atoms, 48 k-points) to 88 s (40 atoms, 6 k-points, cell with vacuum) on 4 vCPUs (AMD EPYC), summing to 3.7 min.", "r²SCAN single point with band energies, 3 runs (60 atoms, cell with vacuum): from 73 s (12 k-points, bands at 16 k-points) to 1.9 min (16 k-points, bands at 29 k-points) on 16 vCPUs (AMD EPYC), summing to 4.8 min.", "r²SCAN single point with band energies, 2 runs (20 atoms, 24 k-points, bands at 1 k-point): 15 to 20 s each on 4 vCPUs (AMD EPYC).", "HSE06 single point with band energies (20 atoms, 24 k-points, bands at 5 k-points): 33 s on 16 vCPUs (AMD EPYC).", "HSE06 single point, 3 runs (40 atoms, cell with vacuum): from 10 min (6 k-points) to 19 min (4 k-points) on 16 vCPUs (AMD EPYC), summing to 45 min.", "Together these used 25 vCPU-hours.", "These runs were for 3 cuts of its faces together."]}}